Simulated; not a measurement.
{"formula": "Ag3Sb4F24", "space_group": "I-43d", "property": "electric field gradients and quadrupole couplings", "method": {"name": "r²SCAN", "program": "dft", "known_error": "In our tests on 74 crystals, none a known magnet or with a U, 83 quadrupole couplings lay typically 10% from the measured ones, but small ones can be far off, and in four salts with nearly degenerate d orbitals Fe's Mössbauer splittings were mostly 1.6 to 3 times too large."}, "notes": ["The gradients are for atoms at rest. Vzz is the tensor's principal value of largest size. A coupling is the size of eQVzz/h, for the isotope's tabulated quadrupole moment Q (Stone, IAEA, INDC(NDS)-0833, 2021). A site's number counts its element's sites in the structure's order.", "Spin–orbit coupling is left out, which can move the gradients at and beside Sb. In our tests it moved some heavy elements' by next to nothing, and Bi's in Bi₂Se₃ by over half.", "The gradients are those of the magnetic state, whose order, uneven filling of the orbitals or slight distortion can give a site a gradient or an asymmetry that the structure's symmetry forbids. Where it makes a site's atoms differ, the largest is given. An NQR line leaves out the hyperfine field of that order, which would split it.", "The remaining notes are on the crystal's structure and ground state.", "Without a U, r²SCAN can turn an insulating oxide or halide with moments into a metal.", "r²SCAN can give a metal moments that are too large, or that the real one lacks, and can choose the wrong order."], "caution": "Some of these results are doubtful; see the notes after them.", "values": {"sites": {"Ag": {"Vzz_1e21_V_per_m2": -6.89, "asymmetry": 0.0}, "Sb": {"Vzz_1e21_V_per_m2": -0.63, "asymmetry": 0.0, "Vzz_axis": "along ⟨111⟩", "isotope": "121Sb", "quadrupole_coupling_size_MHz": 8.28, "highest_NQR_line_MHz": 2.48}, "F1": {"Vzz_1e21_V_per_m2": 16.7, "asymmetry": 0.16}, "F2": {"Vzz_1e21_V_per_m2": 16.9, "asymmetry": 0.03}}}, "structure": {"cell": {"a": 12.349}, "sites": [["Ag", "12a", 0.375, 0, 0.25], ["Sb", "16c", 0.0621, 0.0621, 0.0621], ["F", "48e", 0.0144, 0.4341, 0.3965], ["F", "48e", 0.0125, 0.1348, 0.1865]], "relaxed_in": "r²SCAN", "starting_structure": "a calculated one from the Materials Project"}, "ground_state": {"method": "r²SCAN", "program": "dft", "energy_above_hull_meV_per_atom": 0, "magnetic_order": "ferromagnetic"}, "notes_on_the_results": {"notes": ["Among the atoms of Sb, Vzz lies along 4 different directions.", "By Löwdin's projections, Sb's p orbital along the axis of Vzz holds 0.48 electrons, and the two across it 0.48 each on average. These counts move charge from anions to cations, so they compare only between sites with like neighbours, and to about 0.03 electron. In our tests an imbalance of under 0.2 electron followed the gradient poorly.", "At Ag, F1 and F2, a coarser mesh of k-points may change the gradient by up to a quarter, or by 0.04 × 10²¹ V/m² where it is small.", "The remaining notes are on the crystal's structure and ground state.", "The Ag ions lie on a symmetry axis and, by a rough count from the net moment, may have their d level partly filled. Uniform strains that split it led to no clearly lower state, but no run started from a Jahn–Teller distortion that alternates from ion to ion. So r²SCAN could have missed a gap that needs such a distortion, or an order of the orbitals or charges.", "The ground state's Fermi level lies about 0.3 eV above a gap of about 0.4 eV, with 4 electrons between them for every 62 atoms, and less than 0.1 eV below a gap of about 2.7 eV, with 2 holes between them for every 62 atoms. A functional without exact exchange, or a high symmetry, can spread out a carrier that the real crystal traps."]}, "run_times": {"this_property": ["r²SCAN single point with electric field gradients, 2 runs (62 atoms, spin-polarised): 1.9 min (5×5×5 k-mesh) and 2.5 min (4×4×4 k-mesh) on 16 vCPUs.", "r²SCAN single point (62 atoms, 5×5×5 k-mesh, spin-polarised): 3.9 min on 16 vCPUs (AMD EPYC).", "Together these used 2.2 vCPU-hours."]}}